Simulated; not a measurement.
{"formula": "Y3RhPt2Zn2Sn", "space_group": "Amm2", "property": "plasma frequency and Fermi velocity", "method": {"name": "r²SCAN", "program": "The DFT code and BoltzTraP2 26.3.1", "known_error": "In our tests on 28 metals, its plasma frequencies missed the measured ones by 13% in the median and were mostly too high, most of all in the magnets Fe and FeSn, at 1.7 and 2.6 times the measured."}, "notes": ["BoltzTraP2 interpolated the bands from 1332 irreducible k-points. The sums over the Fermi surface are at 300 K, without spin–orbit coupling. The plasma frequency is Drude's, unscreened. All electrons are taken to have one mean free path λ, which isn't calculated. Correlations that make electrons heavier are left out."], "structure": {"cell": {"a": 3.848, "b": 12.785, "c": 7.341}, "sites": [["Y", "2a", 0, 0, 0], ["Y", "4d", 0, 0.2067, 0.4009], ["Rh", "2a", 0, 0, 0.6156], ["Pt", "4e", 0.5, 0.1672, 0.1035], ["Zn", "4e", 0.5, 0.1268, 0.728], ["Sn", "2b", 0.5, 0, 0.3642]], "relaxed_in": "r²SCAN", "starting_structure": "a calculated one from the Open Quantum Materials Database"}, "values": {"plasma_frequency_eV": 3.42, "rms_fermi_velocity_1e5_m_per_s": 3.8, "resistivity_times_mean_free_path_1e-16_ohm_m2": 17.3, "lowest_plasma_frequency_eV": 2.57, "highest_plasma_frequency_eV": 4.58, "resistivity_times_mean_free_path_along_best_axis_1e-16_ohm_m2": 10.1, "resistivity_times_mean_free_path_along_worst_axis_1e-16_ohm_m2": 32.2}, "ground_state": {"method": "r²SCAN", "program": "dft", "energy_above_hull_meV_per_atom": 31, "magnetic_order": "none"}, "notes_on_the_results": {"notes": ["The plasma frequency is 4.58 eV along a, 2.74 along b and 2.57 along c, with a root mean square of 3.42. On their own k-mesh, these sums have 0.62 states per eV and atom at the Fermi level.", "The resistivity times λ is 10.1 × 10⁻¹⁶ Ω m² along a, 23.0 along b and 32.2 along c, with a harmonic mean of 17.3."]}, "run_times": {"this_property": ["r²SCAN single point with band energies (9 atoms, 240 k-points, bands at 80 k-points): 31 s on 4 vCPUs (AMD EPYC).", "r²SCAN single point with band energies, 6 runs (9 atoms, 240 k-points): from 13 s (bands at 210 k-points) to 38 s (bands at 501 k-points) on 16 vCPUs, summing to 2.5 min.", "BoltzTraP2, band interpolation and Boltzmann transport, 4 runs (9 atoms, 7 bands): from 5 s (80 irreducible k-points) to 14 s (1,332 irreducible k-points) on 4 vCPUs (AMD EPYC), summing to 31 s.", "Together these used 44 vCPU-minutes."]}}